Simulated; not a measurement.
{"series": "Ni(EtCp)2* → Ni(EtCp)* + (EtCp)* (EtCp is ethylcyclopentadienyl, C7H9) on NiSi(111)", "what_changes": "the layer that covers the face", "about": "These values are gathered from the members' own records, and the series may have further members that aren't given here. A pair of members is compared in the methods that have both. The methods disagree on it if two put it in opposite orders, each by more than any stated margin, and it's otherwise too close to tell if one is within that margin. Signs are counted likewise. A percentage is null where the mean size is within the margin. Agreement between methods doesn't show that they're right.", "quantities": [{"quantity": "the top above the free molecule, in eV", "methods_and_checks": ["Plane-wave PAW DFT. rev-vdW-DF2 made the structures and vibrations, from starts that learned potentials proposed, and r²SCAN+rVV10, optB88-vdW and RPBE are single points on those structures. optB88-vdW is close kin to rev-vdW-DF2, so their agreement shows little. RPBE has no dispersion, so it binds large fragments too weakly, to the slab and to each other. A star marks what is adsorbed. Energies are electronic, with no zero-point energy unless they say so. PET-MAD ran with D3 dispersion. A covered cell keeps its whole layer, and no barrier to getting through that is counted. Against 15 barriers of small molecules on Ru, Rh, Ir and NiAl, derived from measurements (three are those of functionals that match molecular beams, one of them RPBE), the mean absolute error was 0.41 eV (46% of the mean size) in rev-vdW-DF2, 0.50 (55%) in r²SCAN+rVV10, 0.35 (39%) in optB88-vdW and 0.16 (18%) in RPBE. On average rev-vdW-DF2 put the 7 from the gas 0.56 eV (77%) too low, the 5 splittings on the surface 0.29 eV (31%) too low and the 3 recombinations 0.28 eV (22%) too high. In rev-vdW-DF2, 29 differences between them of over 0.2 eV (0.87 on average) were 58% off, and 86% had the right sign. So rev-vdW-DF2 missed our pass mark (0.2 eV and 25%, with differences under 50% off and 85% right in sign). RPBE met it. Trends between faces are barely tested. No measured case had a halogen, a precursor or a large ligand, or was on Mo or a silicide. That check is of clean faces. Among spectators only two values were checked, water's binding among O on Ru and CO's barrier to burning among O on Rh (with 0.44 of a layer, against the measured 0.5), and the mean absolute error was 0.18 eV (20% of the mean size) in rev-vdW-DF2, 0.33 (37%) in r²SCAN+rVV10, 0.18 (21%) in optB88-vdW and 0.27 (30%) in RPBE. These are too few for a pass."], "members": [{"member": "none", "note": "On the lowest proposed path DFT couldn't converge this step's saddle, so the barrier is only an estimate, which may be too high or too low.", "rev-vdW-DF2": -1.39, "r²SCAN+rVV10": -1.53, "optB88-vdW": -1.44, "RPBE": 0.73}, {"member": "(EtCp)*, 2 in the cell, or 1.3 a nm² (EtCp is ethylcyclopentadienyl, C7H9)", "note": "Its own record lists doubts.", "rev-vdW-DF2": -0.69, "r²SCAN+rVV10": -0.75, "optB88-vdW": -0.93, "RPBE": 1.31}, {"member": "H*, 4 in the cell, or 2.6 a nm²", "note": "Its own record lists doubts.", "r²SCAN+rVV10": -0.4, "optB88-vdW": -0.52, "RPBE": 1.49}, {"member": "Si*, 4 in the cell, or 2.6 a nm²", "note": "The reactants are still whole on both sides of this saddle, so it only changes how they're bound.", "rev-vdW-DF2": -0.49, "optB88-vdW": -0.59, "RPBE": 1.27}, {"member": "I*, 6 in the cell, or 3.9 a nm²", "note": "Its own record lists doubts.", "r²SCAN+rVV10": -0.36, "optB88-vdW": -0.54, "RPBE": 2.23}, {"member": "Ni*, 12 in the cell, or 7.8 a nm²", "note": "On the lowest proposed path DFT found no saddle, and its start relaxed straight to the products. Its own record lists doubts.", "r²SCAN+rVV10": -1.81, "optB88-vdW": -1.73, "RPBE": 1.0}]}]}